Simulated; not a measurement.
{"formula": "Ca3Rh2As2", "space_group": "Pbcm", "property": "Bader charges", "method": {"name": "r²SCAN, with Bader's analysis of the density", "program": "our DFT code", "known_error": "In our tests on over 100 crystals, our DFT code's and VASP's mean charges of an element differed by 0.01 e in the median, and by about 0.3 e at most, in perchlorates, where our DFT code's match a calculation with all the electrons."}, "notes": ["Sites are numbered by element in the order of the structure's list, and are given only where an element's atoms differ by 0.05 e or more.", "A Bader charge is not an oxidation state: in a salt it's usually smaller, and in an alloy it also counts how the atoms share the space.", "Our own script averages the atoms' charges, and gives any maximum of the density on a bond between two like atoms of a non-metal or metalloid to those atoms.", "Electrons between the atoms, as in an electride, count as an atom's unless the density has a maximum there."], "values": {"mean_charges_e": {"Ca": 1.35, "Rh": -0.94, "As": -1.1}, "charges_of_unlike_sites_e": {"As1": -0.69, "As2": -1.5}, "mean_basin_volumes_Å3": {"Ca": 14.1, "Rh": 24.4, "As": 27.9}}, "structure": {"cell": {"a": 5.562, "b": 7.992, "c": 13.234}, "sites": [["Ca", "4d", 0.1341, 0.2501, 0.25], ["Ca", "8e", 0.365, 0.6126, 0.1032], ["Rh", "8e", 0.1319, 0.5258, 0.5863], ["As", "4c", 0.1069, 0.25, 0], ["As", "4d", 0.3546, 0.9001, 0.25]], "relaxed_in": "r²SCAN", "starting_structure": "a calculated one from the Alexandria database"}, "ground_state": {"method": "r²SCAN", "program": "our DFT code", "energy_above_hull_meV_per_atom": 0, "magnetic_order": "none"}, "run_times": {"this_property": ["Our DFT code, r²SCAN single point with Bader charges (28 atoms, 150 k-points): 48 s on 16 vCPUs (Intel Xeon)."]}}